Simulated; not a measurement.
{"film": "amorphous In–Ga–Zn oxide (In:Ga:Zn = 1:4:1)", "defect": "one added H", "method": "Plane-wave PAW DFT in VASP 6.6.1, with the potentials In_d, Ga_d_GW, Zn, O and H, at 450 eV, in a periodic amorphous cell of about 72 metal atoms, made self-consistent at the one k-point (¼, ¼, ¼). Each run begins with a rough one in PBEsol, which in a charged cell gives a BRMIX warning, as it starts from neutral atoms. Every run is a single point at a structure that r²SCAN relaxed in our DFT code, in a cell that a learned potential had quenched. A defect's structure is a minimum from a search about one site. It needn't be the lowest there, nor its charge the stable one. The cell has one defect for about 100 O, and a uniform background cancels any charge. Its O are matched to the perfect film's by the least movement, which also names any vacant site, and a distance from the defect is from the nearest of that site and its H. r²SCAN and LAK are meta-GGAs, and HSE06 is a screened hybrid. A quadrupole coupling, as NMR sees it, is C_Q = eQV_zz/h, where V_zz is the largest principal value in size of the electric field gradient at the nucleus, with the atoms at rest and no spin. η is that tensor's asymmetry, from 0 to 1, and near 1 the sign of C_Q means little. Q is 2.85783 for ²H, −25.58 for ¹⁷O, 772 for ¹¹⁵In, 107 for ⁷¹Ga and 122 for ⁶⁷Zn, in mb (Pyykkö, Mol. Phys. 116, 1328, 2018), the last good to 8%. The cores are frozen, so their polarisation is left out. The atoms described are any H, any hydroxyl's O, the nearest metal to any H on metal and, where electrons are trapped, the nearby metal or pair of metals whose spheres gain most s electrons in r²SCAN. Beside an H, those must also match the metals that hold the electrons in our DFT code. If that leaves no O or no metal, the most changed one is added, which is that within 4 Å whose 1s level the defect moves most, up or down. In, Ga and Zn count as bonded to O within 2.65, 2.35 and 2.5 Å, and to H within 2.45, 2.2 and 2.25, and H to O within 1.3.", "film's_making": "The film is modelled by 8 cubic, periodic and stoichiometric cells of 174 atoms, with no surface and no hydrogen of their own. A learned potential cooled each from a melt, at 10 K/ps from 1,900 to 700 K, at no pressure. r²SCAN relaxed the cells to zero pressure, though a cube keeps a shear stress of about 1 GPa, and aged them: it put a vacancy (neutral, and +2) or a proton at each O, or a hydride beside each metal atom, relaxed, undid that and relaxed again, and kept any form that was over 0.04 eV lower with no O–O or metal–metal bond. A wider search can still find lower ones. A sputtered or ALD film isn't made so, and its structure may differ.", "known_errors": "Against PySCF's r²SCAN with all electrons in 11 small molecules, the gradients at In, Ga and Zn were on average 10 to 12% too small with the usual potentials, and 2 to 4% with semicore ones, which free the next s and p shells. With either they were about 4% too small at O, and 3% too large at H. In four cells of amorphous InGaZnO₄, semicore potentials raised In's by 10%, Ga's by 9% and Zn's by 4%. No value here is corrected for that. In five defects' cells with the usual potentials, a cutoff of 600 eV or four k-points moved an element's in r²SCAN by under 1% on average. No larger cell was tried, and no second code has repeated a film.", "lab_check": "Against seven measured couplings of Zn, Ga and O in crystalline oxides and hydroxides, r²SCAN's median miss was 20%, which misses our bar of 15%, LAK's 20% and HSE06's 18%. r²SCAN's were 20 to 26% too small at three Ga, 43% at the one Zn, and up to 17% too large at three O. With semicore potentials, which we tried afterwards, its median miss was 18%. We found none at In or H, or in a film.", "series": "Quadrupole couplings: added H atoms in amorphous In–Ga–Zn oxide (In:Ga:Zn = 1:4:1)", "cell": {"name": "cell 7, site 161", "atoms_with_no_defect": "In12 Ga48 Zn12 O102", "side_Å": 12.89, "film's_density_g/cm³": 5.53}, "charge": "−1", "hydrogen_is": "H on metal", "atoms_within_4_Å_of_the_defect_or_described_below,_by_their_numbers_in_this_cell,_xyz_in_Å": "H 174: 0.00 0.00 0.00; In 3: -0.44 -1.11 -1.42; Ga 53: 0.08 1.80 0.45; O 110: 1.87 1.42 -0.08; O 120: -1.38 2.11 -0.63; Zn 71: -1.99 -0.75 1.52; O 94: -2.09 -1.58 -0.26; O 141: -0.59 1.49 2.18; O 161: -0.40 -1.60 2.28; Ga 20: 2.68 0.12 0.96; O 139: 1.01 -2.61 -0.81; Zn 62: 0.37 0.03 3.08; O 80: 0.77 -0.46 -3.08; O 106: -1.87 0.05 -2.63; O 85: 2.61 -1.68 1.22; In 6: -3.09 0.84 -1.05; O 90: -3.20 0.62 0.98; In 10: 0.94 -3.01 1.35; O 101: 2.21 0.64 2.70; O 81: 3.30 -0.98 -1.40; O 99: 0.74 3.63 0.32; Zn 65: 2.63 0.20 -2.82; In 2: -0.55 1.22 -3.74", "about_this_form": ["This form came from a search for H on metal, which usually isn't the lowest at this charge: in r²SCAN a hydroxyl beside a metal–metal bond is often lower.", "The film doesn't go back once this defect is undone, so its changes include a lasting rearrangement."], "nuclei": [{"nucleus": "²H of atom 174", "is": "an H on metal", "neighbours_(and_how_many_O_each_metal_has)": "In at 1.85 Å (5 O), Ga at 1.86 Å (4 O); nearest O at 2.35 and 2.60 Å", "C_Q_MHz": {"r²SCAN": 0.06, "LAK": 0.062, "HSE06": 0.062}, "η": {"r²SCAN": 0.13, "LAK": 0.13, "HSE06": 0.14}}, {"nucleus": "¹⁷O of atom 99", "is": "the most changed O within 4 Å", "neighbours_(and_how_many_O_each_metal_has)": "Ga at 1.85 Å (4 O), Ga at 1.92 Å (5 O), Ga at 1.95 Å (4 O)", "from_the_defect_Å": 3.72, "in_the_perfect_film": "Ga at 1.80 Å (4 O), Ga at 1.82 Å (4 O), Ga at 2.06 Å (5 O)", "moved_from_there_Å": 0.41, "in_the_perfect_film_in_r²SCAN": {"C_Q_MHz": 5.09, "η": 0.66}, "C_Q_MHz": {"r²SCAN": 3.55, "LAK": 3.27, "HSE06": 3.71}, "η": {"r²SCAN": 0.06, "LAK": 0.07, "HSE06": 0.05}}, {"nucleus": "¹¹⁵In of atom 3", "is": "the nearest metal to an H on metal", "neighbours": "O at 2.07, 2.16, 2.18, 2.21 and 2.32 Å; H at 1.85 Å; nearest metal Ga at 3.02 Å", "from_the_defect_Å": 1.85, "in_the_perfect_film": "O at 2.06, 2.12, 2.14, 2.20, 2.23 and 2.45 Å; nearest metal Ga at 3.04 Å", "moved_from_there_Å": 0.18, "in_the_perfect_film_in_r²SCAN": {"C_Q_MHz": 250, "η": 0.84}, "C_Q_MHz": {"r²SCAN": -147, "LAK": -146, "HSE06": -156}, "η": {"r²SCAN": 0.6, "LAK": 0.6, "HSE06": 0.57}}], "other_atoms_within_4_Å": {"columns": "the atom (and its neighbours), its distance from the defect in Å, C_Q in MHz in the perfect film in r²SCAN, the same here in r²SCAN, LAK and HSE06, and η here in r²SCAN", "rows": ["Ga 53 (4 O and 1 H, was 4 O) 1.86 -4.3 -12.6 -12.6 -13.0 0.90", "O 110 (Ga3, was InGa2) 2.35 5.33 3.78 3.53 3.94 0.46", "O 120 (InGa2) 2.60 4.73 4.80 4.50 4.99 0.20", "Zn 71 (4 O, was 5 O) 2.62 -29.1 -28.8 -29.1 -29.8 0.93", "O 94 (InGaZn) 2.63 3.92 3.54 3.24 3.69 0.59", "O 141 (Ga2Zn, was Ga2Zn2) 2.70 4.45 5.31 5.01 5.50 0.50", "O 161 (InGaZn2) 2.81 2.22 1.89 1.80 2.02 0.97", "Ga 20 (4 O) 2.85 12.1 -19.7 -19.8 -20.4 0.82", "O 139 (In2Ga2) 2.92 -2.86 -3.13 -3.06 -3.19 0.52", "Zn 62 (4 O) 3.10 14.8 16.5 16.8 16.9 0.47", "O 80 (In2GaZn) 3.21 -2.32 -2.43 -2.44 -2.43 0.48", "O 106 (In3Ga) 3.23 2.40 2.08 1.97 2.19 0.27", "O 85 (InGaZn) 3.33 4.71 5.21 4.94 5.33 0.49", "In 6 (5 O) 3.37 -137 -157 -156 -166 0.49", "O 90 (InGaZn) 3.40 5.57 5.67 5.24 5.86 0.27", "In 10 (6 O) 3.43 117 93 90 99 0.56", "O 101 (Ga2Zn) 3.54 3.49 3.67 3.38 3.82 0.70", "O 81 (Ga2Zn) 3.72 4.06 4.71 4.47 4.82 0.22", "Zn 65 (4 O) 3.86 17.0 15.3 15.5 15.6 0.67", "In 2 (5 O) 3.98 138 127 125 133 0.50"]}, "run_times": ["r²SCAN ground state, with core levels and field gradients, in VASP, 2 runs (174 to 175 atoms): 824 to 881 s each on 16 vCPUs (AMD EPYC).", "LAK ground state, with core levels and field gradients, in VASP (175 atoms): 662 s on 16 vCPUs (Intel Xeon).", "HSE06 ground state, with core levels and field gradients, in VASP (175 atoms): 3,726 s on 16 vCPUs (Intel Xeon)."]}